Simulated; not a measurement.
{"formula": "Sb2O3", "space_group": "Pccn", "property": "point defect", "of": {"defect": "Eu on Sb's site"}, "method": {"name": "HSE06 supercell at one k-point, with the atoms held where r²SCAN left them after a search in PBEsol, and corrected for its size", "program": "VASP 6.6.1, with our DFT code for the band gap and the permittivities, and pydefect 0.10.1 for the correction", "known_error": "Levels of a 4f shell weren't checked against measurement, but in r²SCAN Eu's lay 1.1 and 2.9 eV nearer the valence band, in two crystals, than an empirical model of spectra puts them."}, "notes": ["Charges from +2 to −2 were calculated, in a supercell of 80 atoms whose images lie 10.9 Å apart. There, at one mean-value k-point, away from Γ, VASP relaxed 16 defect structures with PBEsol, and then, with r²SCAN, the best at each charge that the defect held. A relaxation stops, often at its first step in the second functional, once it is predicted to gain under 4 meV more in the first or 8 meV in the second, and that gain is counted. One that runs out of steps may have up to 50 meV left. The size correction (after Kumagai and Oba) uses a static permittivity taken as 13 to over 200 by axis. In our DFT code's perturbation theory with r²SCAN a polar vibration is too near zero in frequency to fix the permittivity, and that vibration is taken as real and very soft.", "Each charge's spin was set by Hund's rule. An electron that might trap itself beside it wasn't sought.", "The remaining notes are on the crystal's structure and ground state.", "The gap in r²SCAN is typically 20 to 30% too narrow, by our tests."], "caution": "Some of these results are doubtful; see the notes after them.", "values": {"stable_charges": null, "transition_levels": null}, "structure": {"cell": {"a": 5.029, "b": 12.519, "c": 5.438}, "sites": [["Sb", "8e", 0.0465, 0.1274, 0.1786], ["O", "4c", 0.25, 0.25, 0.5247], ["O", "8e", 0.152, 0.0592, 0.8567]], "relaxed_in": "r²SCAN", "starting_structure": "a measured one from the Crystallography Open Database"}, "ground_state": {"method": "r²SCAN", "program": "our DFT code", "energy_above_hull_meV_per_atom": 0, "magnetic_order": "none"}, "notes_on_the_results": {"notes": ["VASP then ran HSE06 on four of the defect's structures and on the perfect cell, with the atoms held. Those are the states that were stable in r²SCAN or might become so, with any other spin that lay lowest in PBEsol but that neither of the two could hold, and the hybrid hasn't tested any other charge. The valence-band top is the perfect cell's highest level, moved by r²SCAN's step from its k-point to the true top, and the gap of 3.2 eV is HSE06's by our DFT code. These values leave out spin–orbit coupling, which hardly changes the ground state's gap.", "Its levels in HSE06 aren't settled, since not every run finished soundly.", "Counting from the valence-band top, the study from r²SCAN's energies, in the same gap, has (0/−1) at 1.52 eV.", "These further numbers aren't settled. HSE06 has only a state at a charge of −1, and so no level.", "Another form of this crystal is 2 meV per atom lower, so this one may be unstable to a distortion that this supercell can't hold.", "The remaining notes are on the crystal's structure and ground state.", "The crystal's relaxation moved far from the starting structure."]}, "run_times": {"this_property": ["Our DFT code, r²SCAN single point, 2 runs (20 atoms): 8 s (36 k-points) and 15 s (120 k-points) on 4 vCPUs (AMD EPYC).", "Our DFT code, HSE06 single point (20 atoms, 36 k-points): 53 s on 16 vCPUs (AMD EPYC).", "Our DFT code, r²SCAN single point with band energies (20 atoms, 64 k-points, bands at 4 k-points): 12 s on 4 vCPUs (AMD EPYC).", "Our DFT code, r²SCAN DFPT Γ-point phonons, permittivity and Born charges with their ground state (20 atoms, 48 k-points, further k-points of its own for the field's response): 69 s on 16 vCPUs (AMD EPYC).", "Our DFT code, r²SCAN DFPT Γ-point phonons with their ground state (20 atoms, 160 k-points): 1.7 min on 16 vCPUs (AMD EPYC).", "pydefect, finite-size charge corrections, 20 runs: 2 to 5 s each on 4 vCPUs, summing to 78 s.", "Its runs, timed or not, include those on the perfect crystal, and the semilocal search for the defect's structures."]}}